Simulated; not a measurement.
{"formula": "Y5BiTe4", "space_group": "Immm", "property": "Bader charges", "method": {"name": "r²SCAN+rVV10, with Bader's analysis of the density", "program": "our DFT code", "known_error": "In our tests on over 100 crystals, our DFT code's and VASP's mean charges of an element differed by 0.01 e in the median, and by about 0.3 e at most, in perchlorates, where our DFT code's match a calculation with all the electrons."}, "notes": ["A Bader charge is not an oxidation state: in a salt it's usually smaller, and in an alloy it also counts how the atoms share the space.", "Our own script averages the atoms' charges, and gives any maximum of the density on a bond between two like atoms of a non-metal or metalloid to those atoms.", "Electrons between the atoms, as in an electride, count as an atom's unless the density has a maximum there.", "The values leave out spin–orbit coupling."], "values": {"mean_charges_e": {"Y": 1.64, "Bi": -1.8, "Te": -1.61}, "mean_basin_volumes_Å3": {"Y": 17.3, "Bi": 43.2, "Te": 40.9}}, "structure": {"cell": {"a": 4.363, "b": 6.168, "c": 21.82}, "sites": [["Y", "2a", 0, 0, 0], ["Y", "4i", 0, 0, 0.2002], ["Y", "4i", 0, 0, 0.3993], ["Bi", "2d", 0.5, 0, 0.5], ["Te", "4j", 0.5, 0, 0.1004], ["Te", "4j", 0.5, 0, 0.2995]], "relaxed_in": "r²SCAN+rVV10", "starting_structure": "a calculated one from the Alexandria database"}, "ground_state": {"method": "r²SCAN+rVV10", "program": "our DFT code", "energy_above_hull_meV_per_atom": 23, "magnetic_order": "none"}, "run_times": {"this_property": ["Our DFT code, r²SCAN+rVV10 single point with Bader charges (10 atoms, 336 k-points): 15 s on 16 vCPUs (AMD EPYC)."]}}